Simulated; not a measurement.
{"formula": "Pt2AgZn6", "space_group": "C2/m", "property": "orbital make-up of the electronic states", "method": {"name": "r²SCAN, with Löwdin's projections of the states", "program": "our DFT code", "known_error": "In our tests on 61 crystals, our DFT code and VASP agreed within 0.05 eV on a centre and 1 point on a share nine times in ten, but another choice of orbitals often changes a share by 10 to 60% of itself, and typically moves a centre by 0.1 eV, or by 0.3 for an early metal's d and 0.7 for a metal's p."}, "notes": ["Our DFT code projects the states on free atoms' orbitals, made orthogonal by Löwdin's method, and our own script averages over energy, so counts and shares are approximate.", "A shell's centre is the mean energy of the middle 80% of its filled states, over all its element's atoms, and its marks are the means around their 10% and 90% points. Its count includes its share of the bonds, so a formally empty shell has one too.", "In our tests against measurement (in arXiv:1505.05245 and arXiv:2007.11150), r²SCAN put the d states of Zn and Cd 1.6 to 3.2 eV too high.", "Energies are from the Fermi level, and states are counted down to −12 eV, or −17 for Zn 3d. A shell may have gaps between its marks, so its centre is a mean and needn't be a level. Weight in a distant band can pull a mark far out, and the centre too.", "Densities of states are of both spins, and are converged to about 5%, except beside narrow peaks and in dips. Those at the Fermi level are averaged over about 0.1 eV, so beside a steep edge they take in its tail.", "These states are calculated without spin–orbit coupling, which would split Pt 5d."], "caution": "Some of these results are doubtful; see the notes after them.", "structure": {"cell": {"a": 8.545, "b": 3.864, "c": 8.176, "beta": 106.68}, "sites": [["Pt", "4i", 0.3193, 0, 0.7644], ["Ag", "2a", 0, 0, 0], ["Zn", "4i", 0.0062, 0, 0.3333], ["Zn", "4i", 0.3353, 0, 0.4425], ["Zn", "4i", 0.3366, 0, 0.112]], "relaxed_in": "r²SCAN", "starting_structure": "a calculated one from the Alexandria database"}, "values": {"filled_shells": {"Pt 5d": {"electrons_per_atom": 9.4, "centre_eV": -3.57, "lower_mark_eV": -6.2, "upper_mark_eV": -2.1}, "Ag 4d": {"electrons_per_atom": 9.8, "centre_eV": -5.52, "lower_mark_eV": -7.1, "upper_mark_eV": -3.7}, "Zn 3d": {"electrons_per_atom": 10.0, "centre_eV": -7.78, "lower_mark_eV": -8.4, "upper_mark_eV": -7.0}}, "states_at_the_fermi_level_per_eV_per_atom": 0.29, "mean_states_per_eV_per_atom_in_ranges_from_the_fermi_level": {"−1.5 to 0 eV": 0.27, "−0.3 to 0 eV": 0.28, "0 to 0.3 eV": 0.27, "0 to 1.5 eV": 0.24}, "shares_at_the_fermi_level_percent": {"Pt 5d": 16, "Ag 4d": 3, "Zn 3d": 2, "the rest": 80}, "states_at_the_fermi_level_per_eV_per_atom_of_its_element": {"Pt 5d": 0.21, "Ag 4d": 0.072, "Zn 3d": 0.007}}, "ground_state": {"method": "r²SCAN", "program": "our DFT code", "energy_above_hull_meV_per_atom": 56, "magnetic_order": "none"}, "notes_on_the_results": {"notes": ["Within 1.5 eV of the Fermi level the density of states, per eV and atom and averaged over about 0.1 eV, is highest (0.29) at the lower end of that range. Within 1.5 eV of the Fermi level it is lowest (0.21) at +0.85 eV.", "The rest of the states lies in shells that aren't named, such as most elements' outer s, or in no orbital, as between the atoms. At the Fermi level it is so large that the named shells are a poor description. Most metals' empty p shells aren't projected on, so their neighbours' counts and shares take in part of that weight."]}, "run_times": {"this_property": ["Our DFT code, r²SCAN single point with density of states (9 atoms, 500 k-points, 3,249-point k-mesh for the density of states): 38 s on 16 vCPUs (AMD EPYC)."]}}